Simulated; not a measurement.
{"formula": "IrPt4", "space_group": "R-3m", "property": "electric field gradients and quadrupole couplings", "method": {"name": "r²SCAN", "program": "dft", "known_error": "These runs use's own PAW data, which differ from the ground state's."}, "notes": ["The gradients are for atoms at rest. Vzz is the tensor's principal value of largest size. A coupling is the size of eQVzz/h, for the isotope's tabulated quadrupole moment Q (Stone, IAEA, INDC(NDS)-0833, 2021). A site's number counts its element's sites in the structure's order.", "Spin–orbit coupling is left out, which can move the gradients at and beside Ir and Pt. In our tests it moved some heavy elements' by next to nothing, and Bi's in Bi₂Se₃ by over half."], "caution": "Some of these results are doubtful; see the notes after them.", "values": {"sites": {"Ir": {"Vzz_1e21_V_per_m2": 1.89, "asymmetry": 0.0, "Vzz_axis": "along c", "isotope": "191Ir", "quadrupole_coupling_size_MHz": 37.2, "highest_NQR_line_MHz": 18.6}, "Pt1": {"Vzz_1e21_V_per_m2": null}, "Pt2": {"Vzz_1e21_V_per_m2": 3.48, "asymmetry": 0.0}}}, "structure": {"cell": {"a": 2.778, "c": 33.837}, "sites": [["Ir", "3a", 0, 0, 0], ["Pt", "6c", 0, 0, 0.2007], ["Pt", "6c", 0, 0, 0.3982]], "relaxed_in": "r²SCAN", "starting_structure": "a calculated one from the Alexandria database"}, "ground_state": {"method": "r²SCAN", "program": "dft", "energy_above_hull_meV_per_atom": 32, "magnetic_order": "none"}, "notes_on_the_results": {"notes": ["In 10²¹ V/m², Vzz comes out as −0.18 (asymmetry 0.00) at Pt1. That isn't given as a value, since it changes much with the k-points.", "By Löwdin's projections in the DFT code, Ir's d orbitals hold 7.86 electrons, and dxy + dx²−y² − (dxz + dyz)/2 − dz² is +0.03, with z along the axis of Vzz. These counts move charge from anions to cations, so they compare only between sites with like neighbours, and to about 0.03 electron. A positive imbalance makes Vzz more positive, but uneven p orbitals, which aren't counted, often outweigh it.", "The gradient at Pt2 is what is left of large parts that cancel.", "The gradient at Ir is less sure than the known error says.", "At Pt2, a coarser mesh of k-points may change the gradient by up to a quarter, or by 0.04 × 10²¹ V/m² where it is small.", "We haven't compared a gradient at Pt2 with measurement, so the known error doesn't cover it."]}, "run_times": {"this_property": ["r²SCAN single point with electric field gradients (5 atoms, 5,400 k-points): 83 s on 4 vCPUs (Intel Xeon).", "r²SCAN single point with electric field gradients on a coarser k-mesh as a check (5 atoms, 2,738 k-points): 54 s on 4 vCPUs (Intel Xeon).", "r²SCAN single point (5 atoms, 1,568 k-points): 17 s on 4 vCPUs (AMD EPYC).", "Together these used 10 vCPU-minutes."]}}